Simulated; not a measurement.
{"material": "amorphous SiO₂/largely crystalline HfO₂ with an oxide layer of 75% Tc and 25% Te", "family": "dipole layers between amorphous silica and largely crystalline hafnia", "design": {"dopant": "Te", "codopant": "Tc", "share": 75}, "added_cations_1e14_per_cm2": {"Tc": 5.44, "Te": 1.81}, "method": "Learned potentials made this structure. NEP89 quenched the two films, and PET-MAD relaxed them, and then, with every mass set to 25 u, melted the middle of the stack at 5000 K, held it at 3200 K for 4.5 ps, cooled it to 1400 K in 9 ps and then to 100 K, and relaxed it. r²SCAN at 500 eV (PAW, Γ point, dipole correction) then relaxed it for up to 12 steps, towards 0.12 eV/Å. Atoms tagged 0 stayed where the potentials put them, and those tagged 2 moved as one body. The undoped stacks' and crystalline oxides' values were calculated beforehand in the DFT code, with the same PAW files. A threshold shift is the vacuum step of a blank, which is the same stack with a layer of HfO₂, less this stack's. In trials with Tc alone, no chain of bonds joined the silica to the hafnia in 8 of 11 cells. The shift of such a cell is that of two separate faces with the oxide between them, and not of a bonded gate stack.", "check_against_measurements": "This method missed its check: for six elements, differences between mean shifts were 0.32 V off, where 0.25 was allowed and predicting no change gives 0.44. That supports a large change's direction, and not its size. The other quantities are unchecked. No measured shift was compared for Tc. No measured shift was compared for Te.", "limits": "There is no silicon channel, gate metal or fixed charge, and the layer was put at the interface by hand. The potentials have no explicit long-range electrostatics. PET-MAD's energies favour large dipoles more than r²SCAN's do, so it probably exaggerates differences between layers. The slab's free faces can set its gap. The melt's height is fixed by an assumed volume for each oxide, which the added thickness mostly repeats.", "note": "This is one small glass. Its step scatters from glass to glass by 0.6 to 1.2 V, depending on the layer, so only the mean of many is a prediction. A state's shares are as the DFT code divides it among the atoms, and another division would give other shares.", "zero_of_the_shifts": "The blank only adds HfO₂ to HfO₂, which should shift nothing, yet its vacuum step lies 0.26 ± 0.05 V from that of the stack with no layer, for an unknown cause. So the zero of these shifts is unsure by about that much, and those from the blank were mostly more negative than the measured ones.", "r2SCAN": {"vacuum_step_hafnia_less_silica_eV": -0.866, "slab_gap_eV": 0.767, "highest_filled_state_shares": {"O": 0.96, "Si": 0.0, "Hf": 0.04, "Te": 0.0, "Tc": 0.0}, "lowest_empty_state_shares": {"O": 0.47, "Si": 0.0, "Hf": 0.03, "Te": 0.0, "Tc": 0.5}, "threshold_shift_V": -0.132, "largest_force_left_eV_per_angstrom": 0.082, "dopants": {"Tc": {"effective_coordination_number": 3.95, "oxygen_bond_angstrom": 1.723, "share_of_its_oxygens_on_Si": 0.0, "share_of_its_oxygens_on_Hf": 0.6}, "Te": {"effective_coordination_number": 3.11, "oxygen_bond_angstrom": 1.893, "share_of_its_oxygens_on_Si": 0.2, "share_of_its_oxygens_on_Hf": 0.6}}, "Si_O_Si_bridges": 48, "oxygens_on_one_Si": 1, "O_O_bonds": 0}, "structure_from_the_learned_potentials": {"cell_angstrom": [10.5, 10.5, 32.0], "elements": "O O Si Si Si Si O Si O O O Si O O O O O O O O Si Si Si Si O O O O O O O Si O O O O O O Si O Si O O O Si Si Si Si O O Si Si Si O O O Si O O O O O O Si Si Si O O O O O O Hf O O O Hf O Hf O O Hf Hf O Hf O O O O Hf O Hf Hf O O O O O O O O O O O O O O O O Hf O O Hf Hf O Hf O O O O Hf Hf Hf O Hf Hf Hf Hf O O O O O O Hf O O O O Hf Hf O O Hf Te Tc O O O O O Tc O O Tc O O O Te O O O O O O O O O Tc O O Tc Tc O O O O", "tags": "010000111110011101010010010000100010011011011011111011111011000100110000112111222221222122211122112221212111111212222112121212211211222112112121111111111111111111111111111111111", "positions_angstrom": [[1.488, 1.186, 7.002], [3.647, 1.513, 9.871], [5.208, 3.607, 6.346], [2.001, 6.512, 8.567], [0.108, 1.765, 7.697], [2.524, 10.424, 6.776], [0.283, 3.882, 11.092], [8.104, 1.161, 11.856], [3.606, 3.319, 11.778], [3.942, 0.637, 12.317], [7.019, 2.34, 12.157], [10.142, 4.735, 7.997], [2.964, 9.984, 8.295], [9.722, 9.006, 10.493], [4.715, 9.647, 10.297], [7.97, 10.457, 12.931], [0.076, 7.246, 5.203], [8.812, 7.952, 12.804], [6.92, 10.474, 6.215], [5.695, 9.178, 12.776], [5.449, 0.636, 6.549], [6.545, 5.991, 6.488], [4.192, 4.818, 11.601], [3.738, 6.014, 6.211], [5.057, 3.62, 7.963], [6.609, 3.836, 10.021], [7.717, 6.801, 5.732], [5.443, 2.107, 5.87], [2.614, 6.814, 5.379], [1.752, 9.341, 5.845], [2.259, 7.159, 10.008], [5.653, 4.68, 9.026], [9.348, 0.839, 7.188], [1.266, 7.563, 7.571], [7.272, 8.646, 11.018], [9.539, 5.99, 7.176], [3.376, 6.123, 7.796], [3.26, 8.55, 12.113], [9.507, 4.839, 10.758], [9.103, 8.836, 6.318], [4.442, 9.622, 11.91], [0.199, 1.795, 9.335], [10.342, 3.314, 7.216], [9.605, 1.746, 11.87], [6.88, 3.866, 11.621], [9.23, 7.217, 6.132], [3.233, 1.793, 11.416], [7.346, 8.915, 12.729], [4.495, 5.223, 10.042], [9.124, 4.454, 9.226], [0.301, 2.256, 10.912], [4.172, 0.146, 9.174], [2.392, 7.296, 11.624], [8.313, 4.584, 11.825], [9.789, 6.408, 10.766], [0.914, 7.644, 12.222], [9.911, 7.793, 11.596], [7.96, 9.428, 8.412], [1.638, 1.646, 11.553], [7.925, 0.573, 10.358], [6.523, 4.466, 5.92], [3.907, 4.44, 5.784], [3.986, 0.092, 6.029], [8.205, 9.503, 10.015], [1.427, 7.761, 5.954], [8.323, 10.082, 6.986], [5.675, 4.721, 12.326], [3.14, 5.926, 12.154], [5.176, 6.732, 6.021], [1.083, 5.178, 8.607], [6.45, 5.825, 8.139], [5.37, 0.556, 8.168], [7.451, 1.366, 22.699], [9.61, 8.375, 15.79], [7.565, 4.18, 24.975], [4.002, 6.79, 21.557], [7.839, 6.884, 19.19], [0.835, 5.182, 20.729], [7.566, 7.961, 26.354], [0.57, 6.714, 24.772], [4.065, 4.185, 24.984], [5.816, 5.296, 25.258], [4.064, 7.964, 26.359], [10.43, 9.654, 21.378], [5.816, 0.052, 25.266], [0.565, 4.184, 24.984], [9.315, 1.415, 26.746], [8.006, 0.03, 16.985], [2.314, 1.42, 26.754], [4.065, 2.716, 26.378], [5.816, 1.417, 26.744], [2.305, 6.467, 20.268], [7.641, 5.214, 22.001], [8.987, 7.006, 21.04], [2.316, 9.112, 26.791], [2.315, 3.864, 26.797], [7.283, 2.536, 18.476], [2.344, 5.08, 23.163], [9.312, 3.86, 26.796], [0.568, 9.438, 24.974], [4.058, 1.466, 24.791], [10.081, 2.689, 21.625], [2.314, 6.669, 26.737], [6.204, 8.052, 22.758], [7.564, 1.462, 24.789], [9.402, 8.232, 23.328], [5.851, 0.238, 23.11], [3.408, 4.444, 20.555], [3.776, 0.979, 16.386], [7.663, 10.266, 19.025], [10.202, 3.509, 18.778], [4.053, 6.714, 24.773], [0.425, 9.906, 19.22], [0.567, 7.962, 26.359], [5.817, 9.108, 26.786], [2.315, 0.058, 25.272], [7.565, 9.435, 24.968], [7.094, 8.477, 14.495], [2.618, 9.97, 18.524], [4.064, 9.439, 24.974], [8.661, 2.706, 20.128], [0.565, 2.715, 26.378], [4.087, 0.986, 22.491], [9.316, 6.665, 26.726], [0.642, 1.01, 22.325], [9.315, 5.296, 25.258], [2.315, 5.302, 25.263], [4.14, 4.533, 22.453], [4.924, 2.762, 22.606], [5.818, 3.862, 26.797], [1.903, 5.561, 18.35], [2.311, 0.151, 23.086], [5.814, 6.668, 26.724], [0.567, 1.467, 24.791], [7.565, 2.713, 26.374], [4.043, 1.38, 20.523], [2.06, 2.645, 22.112], [9.314, 9.105, 26.784], [7.57, 3.216, 21.926], [0.633, 4.296, 22.439], [9.317, 0.052, 25.267], [1.247, 7.294, 22.239], [7.564, 6.708, 24.77], [2.664, 2.55, 20.032], [9.533, 10.329, 15.934], [10.212, 7.971, 21.901], [9.239, 0.549, 23.095], [6.121, 3.467, 16.089], [1.298, 0.926, 20.344], [3.966, 8.622, 16.494], [1.275, 1.661, 15.392], [4.053, 9.125, 18.082], [8.27, 4.764, 20.076], [9.385, 0.891, 19.258], [6.098, 3.637, 17.756], [6.553, 5.256, 18.139], [4.008, 7.662, 19.077], [7.408, 0.96, 20.711], [8.06, 7.266, 15.517], [0.347, 4.526, 16.308], [5.903, 5.259, 23.058], [6.414, 6.33, 20.635], [7.331, 7.555, 17.241], [9.627, 6.134, 18.144], [9.394, 5.165, 23.049], [9.017, 8.8, 19.087], [5.5, 10.066, 18.342], [2.029, 2.533, 18.035], [5.415, 7.946, 21.311], [4.477, 9.394, 21.234], [3.22, 3.562, 15.642], [2.582, 2.178, 16.344], [0.325, 4.894, 17.939], [6.704, 8.568, 20.019], [0.38, 10.199, 17.215], [1.166, 8.009, 19.746], [4.556, 3.26, 18.371]]}, "structure_after_r2SCAN": {"cell_angstrom": [10.5, 10.5, 32.0], "elements": "O O Si Si Si Si O Si O O O Si O O O O O O O O Si Si Si Si O O O O O O O Si O O O O O O Si O Si O O O Si Si Si Si O O Si Si Si O O O Si O O O O O O Si Si Si O O O O O O Hf O O O Hf O Hf O O Hf Hf O Hf O O O O Hf O Hf Hf O O O O O O O O O O O O O O O O Hf O O Hf Hf O Hf O O O O Hf Hf Hf O Hf Hf Hf Hf O O O O O O Hf O O O O Hf Hf O O Hf Te Tc O O O O O Tc O O Tc O O O Te O O O O O O O O O Tc O O Tc Tc O O O O", "tags": "010000111110011101010010010000100010011011011011111011111011000100110000112111222221222122211122112221212111111212222112121212211211222112112121111111111111111111111111111111111", "positions_angstrom": [[1.488, 1.186, 7.002], [3.65, 1.517, 9.867], [5.208, 3.607, 6.346], [2.001, 6.512, 8.567], [0.108, 1.765, 7.697], [2.524, 10.424, 6.776], [0.298, 3.894, 11.077], [8.129, 1.18, 11.836], [3.604, 3.328, 11.777], [3.924, 0.662, 12.318], [7.047, 2.35, 12.149], [10.142, 4.735, 7.997], [2.964, 9.984, 8.295], [9.758, 9.025, 10.435], [4.717, 9.656, 10.303], [8.063, 10.45, 12.889], [0.076, 7.246, 5.203], [8.913, 7.944, 12.695], [6.92, 10.474, 6.215], [5.731, 9.292, 12.762], [5.449, 0.636, 6.549], [6.545, 5.991, 6.488], [4.215, 4.814, 11.604], [3.738, 6.014, 6.211], [5.057, 3.62, 7.963], [6.619, 3.835, 10.017], [7.717, 6.801, 5.732], [5.443, 2.107, 5.87], [2.614, 6.814, 5.379], [1.752, 9.341, 5.845], [2.293, 7.167, 10.001], [5.653, 4.68, 9.026], [9.348, 0.839, 7.188], [1.266, 7.563, 7.571], [7.302, 8.64, 10.998], [9.539, 5.99, 7.176], [3.376, 6.123, 7.796], [3.308, 8.552, 12.132], [9.523, 4.842, 10.729], [9.103, 8.836, 6.318], [4.451, 9.664, 11.911], [0.192, 1.792, 9.333], [10.342, 3.314, 7.216], [9.625, 1.768, 11.862], [6.901, 3.876, 11.61], [9.23, 7.217, 6.132], [3.23, 1.809, 11.401], [7.353, 8.956, 12.672], [4.499, 5.217, 10.046], [9.115, 4.442, 9.216], [0.314, 2.27, 10.891], [4.172, 0.146, 9.174], [2.458, 7.3, 11.61], [8.33, 4.619, 11.805], [9.846, 6.407, 10.689], [0.969, 7.656, 12.18], [10.007, 7.793, 11.486], [7.96, 9.428, 8.412], [1.637, 1.649, 11.54], [7.936, 0.579, 10.347], [6.523, 4.466, 5.92], [3.907, 4.44, 5.784], [3.986, 0.092, 6.029], [8.225, 9.516, 9.995], [1.427, 7.761, 5.954], [8.323, 10.082, 6.986], [5.697, 4.721, 12.316], [3.176, 5.934, 12.163], [5.176, 6.732, 6.021], [1.083, 5.178, 8.607], [6.45, 5.825, 8.139], [5.37, 0.556, 8.168], [8.534, 1.453, 21.877], [10.252, 8.471, 14.997], [8.638, 4.284, 24.144], [5.025, 6.884, 20.74], [8.851, 6.96, 18.458], [1.847, 5.265, 19.926], [8.639, 8.065, 25.523], [1.643, 6.819, 23.942], [5.138, 4.29, 24.154], [6.889, 5.401, 24.428], [5.137, 8.068, 25.529], [11.468, 9.729, 20.562], [6.889, 0.157, 24.436], [1.639, 4.289, 24.154], [10.388, 1.519, 25.916], [9.01, 0.201, 16.176], [3.388, 1.524, 25.923], [5.138, 2.82, 25.547], [6.889, 1.521, 25.914], [3.309, 6.544, 19.473], [8.691, 5.295, 21.217], [9.997, 7.097, 20.303], [3.389, 9.216, 25.96], [3.388, 3.969, 25.967], [8.297, 2.609, 17.658], [3.381, 5.179, 22.327], [10.385, 3.965, 25.965], [1.641, 9.543, 24.144], [5.131, 1.571, 23.96], [11.117, 2.763, 20.784], [3.387, 6.774, 25.907], [7.195, 8.14, 21.967], [8.637, 1.567, 23.958], [10.564, 8.273, 22.6], [6.917, 0.363, 22.269], [4.422, 4.547, 19.734], [4.774, 1.184, 15.5], [8.699, 10.354, 18.196], [11.195, 3.658, 17.894], [5.126, 6.819, 23.943], [1.45, 9.991, 18.369], [1.64, 8.066, 25.528], [6.891, 9.212, 25.955], [3.389, 0.162, 24.441], [8.639, 9.539, 24.137], [7.253, 8.341, 14.286], [3.642, 10.118, 17.703], [5.137, 9.544, 24.144], [9.706, 2.799, 19.309], [1.638, 2.82, 25.548], [5.144, 1.126, 21.691], [10.39, 6.769, 25.896], [1.699, 1.083, 21.499], [10.388, 5.4, 24.428], [3.388, 5.406, 24.432], [5.195, 4.697, 21.633], [5.934, 2.918, 21.761], [6.892, 3.966, 25.966], [2.877, 5.68, 17.518], [3.373, 0.252, 22.254], [6.887, 6.772, 25.894], [1.64, 1.571, 23.961], [8.638, 2.818, 25.544], [5.085, 1.497, 19.704], [3.077, 2.726, 21.297], [10.387, 9.21, 25.953], [8.618, 3.305, 21.111], [1.677, 4.364, 21.638], [10.39, 0.156, 24.437], [2.302, 7.392, 21.391], [8.637, 6.813, 23.94], [3.678, 2.64, 19.246], [10.48, 10.379, 15.098], [11.252, 8.07, 21.113], [10.311, 0.618, 22.273], [7.214, 3.449, 15.201], [2.328, 1.003, 19.516], [4.886, 8.737, 15.692], [2.22, 1.869, 14.646], [5.054, 9.236, 17.267], [9.304, 4.866, 19.268], [10.432, 0.993, 18.392], [7.18, 3.708, 16.855], [7.713, 5.316, 17.188], [5.04, 7.79, 18.271], [8.498, 1.052, 19.884], [8.698, 7.34, 14.911], [1.311, 4.721, 15.444], [6.971, 5.375, 22.249], [7.413, 6.407, 19.847], [8.215, 7.776, 16.701], [10.617, 6.297, 17.312], [10.448, 5.236, 22.234], [10.06, 8.915, 18.335], [6.507, 10.171, 17.498], [3.072, 2.689, 17.237], [6.427, 8.062, 20.506], [5.477, 9.493, 20.464], [4.175, 3.791, 14.844], [3.578, 2.375, 15.53], [1.3, 5.056, 17.078], [7.732, 8.687, 19.28], [1.34, 10.152, 16.34], [2.217, 8.103, 18.903], [5.62, 3.434, 17.463]]}, "run_times": ["melt and quench of 2 cells with the learned potential PET-MAD, 64 runs (177 atoms): 2,347 to 5,969 s each on 4 vCPUs (AMD EPYC, Intel Xeon).", "r²SCAN relaxation, 125 runs (177 atoms): 145 to 1,381 s each on 16 vCPUs (AMD EPYC, Intel Xeon).", "HSE06 single point, 3 runs (177 atoms): 746 to 1,164 s each on 16 vCPUs (AMD EPYC)."]}